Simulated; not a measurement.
{"formula": "Zr5PtSb3", "space_group": "P6_3/mcm", "property": "Mössbauer parameters", "of": {"nucleus": "121Sb"}, "method": {"name": "r²SCAN", "program": "dft", "known_error": "In our tests its isomer shifts missed 16 measured ones by 0.5 mm/s on average, and its quadrupole couplings missed 83 measured ones of various elements, three of them Sb's, by 10% in the median."}, "notes": ["The parameters are for atoms at rest. Velocities are for the γ ray of 37.13 keV. The coupling is eQVzz, for the ground level's tabulated quadrupole moment Q of −543 mb (Stone, IAEA, INDC(NDS)-0833, 2021).", "The isomer shift is against InSb, from the density at the nucleus by a straight line that is fitted to the measured shifts of 16 sites. In our tests that line put InSb itself at +0.47 mm/s, and not at zero. How well it ranks similar crystals hasn't been tested.", "Spin–orbit coupling is left out, which can move the gradients at and beside Pt and Sb. In our tests it moved some heavy elements' by next to nothing, and Bi's in Bi₂Se₃ by over half."], "structure": {"cell": {"a": 8.728, "c": 5.813}, "sites": [["Zr", "4d", "1/3", "2/3", 0], ["Zr", "6g", 0.2689, 0, 0.25], ["Pt", "2b", 0, 0, 0], ["Sb", "6g", 0.6135, 0, 0.25]], "relaxed_in": "r²SCAN", "starting_structure": "a guess, made by putting other elements into another crystal's structure, and relaxing or resizing it with learned potentials"}, "values": {"sites": {"Sb": {"isomer_shift_mm_per_s": 1.84, "quadrupole_coupling_mm_per_s": -1.52, "Vzz_1e21_V_per_m2": 3.46, "asymmetry": 0.57, "Vzz_axis": "along c"}}}, "ground_state": {"method": "r²SCAN", "program": "dft", "energy_above_hull_meV_per_atom": 0, "magnetic_order": "none"}, "notes_on_the_results": {"notes": ["By Löwdin's projections, Sb's valence shell holds 1.50 s and 3.71 p electrons, of which the p orbital along the axis of Vzz holds 1.22 electrons, and the two across it 1.25 each on average. These counts move charge from anions to cations, so they compare only between sites with like neighbours, and to about 0.03 electron. In our tests an imbalance of under 0.2 electron followed the gradient poorly. In a few test crystals an s electron was worth about −19 mm/s of shift, and a p electron +1."]}, "run_times": {"this_property": ["r²SCAN single point with electric field gradients, 2 runs (18 atoms): 13 s (324 k-points) and 17 s (704 k-points) on 16 vCPUs (AMD EPYC).", "r²SCAN single point (18 atoms, 324 k-points): 16 s on 16 vCPUs (AMD EPYC).", "Together these used 12 vCPU-minutes."]}}